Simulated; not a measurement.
{"formula": "Th3As4", "space_group": "I-43d", "property": "phonon spectrum", "method": {"name": "harmonic phonons by finite displacements in r²SCAN+rVV10", "program": "The DFT code for the forces and phonopy 4.13 for the interpolation, with our own scripts for the force constants and sums", "known_error": "In our tests of r²SCAN on insulators without moments, the highest optical frequency at Γ, without any longitudinal shift, was typically 1.3% from the measured one (91 crystals) and the entropy at 298 K 1.2% (62), with nine in ten within about 6 and 4%, but one soft polar mode was 30% too low."}, "notes": ["The force constants are from frozen waves at 3 distinct wavevectors, on a superlattice that is at least 15 Å across.", "The LO–TO splitting is from Born charges and ε∞ found by perturbation theory with r²SCAN.", "The optical frequencies at Γ are without the shift of the longitudinal modes.", "The sums over the modes are given whether or not the crystal survives to each temperature, and leave out anharmonicity and thermal expansion.", "An instability between the calculated wavevectors could be missed, as could a weak one to a uniform strain.", "The Debye temperature is that of a Debye spectrum with the same mean frequency, and can lie far from the usual one, which rests on the sound waves.", "The dispersion's lines are in the reciprocal axes of the conventional cell, and run from Γ up to the wave that doubles the primitive cell. A point with * is interpolated, which is least sure for the lowest branches, and can make a real mode imaginary. At ζ = 0 the longitudinal modes have their shift for that direction.", "The vibrations are calculated without spin–orbit coupling, which can shift them with such heavy atoms.", "The remaining notes are on the crystal's structure and ground state.", "With spin–orbit coupling a gap in r²SCAN+rVV10 is usually too narrow, so it needn't be nearer the real one than the gap without."], "caution": "The crystal's structure or ground state is in some doubt; see the notes after the results.", "values": {"has_imaginary_modes": false, "highest_frequency_cm-1": 202, "optical_frequencies_at_gamma_cm-1": [77, 77, 77, 83, 83, 85, 85, 85, 100, 100, 100, 103, 119, 119, 119, 142, 143, 143, 143, 144, 144, 144, 158, 158, 158, 161, 161, 161, 164, 164, 164, 177, 177, 182, 185, 185, 194, 194, 194], "highest_longitudinal_frequency_at_gamma_cm-1": 202, "frequencies_at_zone_boundary_cm-1": {"N": [55, 55, 61, 61, 74, 74, 78, 78, 81, 81, 90, 90, 100, 100, 101, 101, 125, 125, 142, 142, 145, 145, 148, 148, 152, 152, 154, 154, 163, 163, 170, 170, 176, 176, 177, 177, 179, 179, 191, 191, 196, 196], "H": [71, 71, 71, 71, 71, 71, 73, 73, 73, 73, 87, 87, 110, 110, 110, 110, 110, 110, 140, 140, 140, 140, 154, 154, 154, 154, 154, 154, 170, 170, 171, 171, 171, 171, 171, 171, 189, 189, 189, 189, 189, 189]}, "dispersion_cm-1": {"(ζ, 0, 0)": {"ζ = 0": [0, 0, 0, 77, 77, 77, 83, 83, 85, 85, 85, 100, 100, 100, 103, 119, 119, 119, 142, 143, 143, 143, 144, 144, 146, 158, 158, 160, 161, 161, 164, 164, 164, 177, 177, 182, 185, 185, 194, 194, 194, 202], "ζ = 1/2*": [43, 43, 68, 72, 72, 76, 77, 80, 81, 81, 83, 93, 93, 94, 112, 117, 120, 120, 141, 141, 144, 144, 146, 149, 152, 155, 155, 156, 161, 161, 165, 173, 173, 176, 177, 179, 179, 184, 189, 189, 196, 197], "ζ = 1": [71, 71, 71, 71, 71, 71, 73, 73, 73, 73, 87, 87, 110, 110, 110, 110, 110, 110, 140, 140, 140, 140, 154, 154, 154, 154, 154, 154, 170, 170, 171, 171, 171, 171, 171, 171, 189, 189, 189, 189, 189, 189]}, "(ζ, ζ, 0)": {"ζ = 0": [0, 0, 0, 77, 77, 77, 83, 83, 85, 85, 85, 100, 100, 100, 103, 119, 119, 119, 142, 143, 143, 143, 144, 144, 146, 158, 158, 160, 161, 161, 164, 164, 164, 177, 177, 182, 185, 185, 194, 194, 194, 202], "ζ = 1/4*": [31, 32, 56, 71, 72, 75, 80, 80, 81, 84, 85, 91, 96, 97, 113, 115, 121, 123, 142, 142, 145, 145, 146, 146, 147, 155, 156, 157, 160, 162, 163, 168, 169, 177, 178, 179, 182, 183, 192, 194, 194, 200], "ζ = 1/2": [55, 55, 61, 61, 74, 74, 78, 78, 81, 81, 90, 90, 100, 100, 101, 101, 125, 125, 142, 142, 145, 145, 148, 148, 152, 152, 154, 154, 163, 163, 170, 170, 176, 176, 177, 177, 179, 179, 191, 191, 196, 196]}, "(ζ, ζ, ζ)": {"ζ = 0": [0, 0, 0, 77, 77, 77, 83, 83, 85, 85, 85, 100, 100, 100, 103, 119, 119, 119, 142, 143, 143, 143, 144, 144, 146, 158, 158, 160, 161, 161, 164, 164, 164, 177, 177, 182, 185, 185, 194, 194, 194, 202], "ζ = 1/2*": [61, 61, 63, 63, 70, 70, 70, 70, 86, 86, 92, 92, 92, 92, 116, 116, 116, 116, 145, 145, 148, 148, 149, 149, 149, 149, 157, 157, 157, 157, 173, 173, 173, 173, 178, 178, 178, 178, 194, 194, 194, 194], "ζ = 1": [71, 71, 71, 71, 71, 71, 73, 73, 73, 73, 87, 87, 110, 110, 110, 110, 110, 110, 140, 140, 140, 140, 154, 154, 154, 154, 154, 154, 170, 170, 171, 171, 171, 171, 171, 171, 189, 189, 189, 189, 189, 189]}}, "density_of_states": {"bin_width_cm-1": 20, "percent_of_modes": [0, 1, 4, 14, 13, 7, 3, 25, 20, 12, 0]}, "mean_frequency_cm-1": 131, "mean_frequency_by_element_cm-1": {"Th": 97, "As": 157}, "debye_temperature_of_the_mean_frequency_K": 252, "widest_gap_cm-1": 15, "branch_groups": [{"branches": 18, "range_cm-1": [0, 125], "kinetic_energy_percent": {"Th": 85, "As": 15}}, {"branches": 24, "range_cm-1": [140, 202], "kinetic_energy_percent": {"As": 89, "Th": 11}}], "zero_point_energy_meV_per_atom": 24.4, "vibrational_free_energy_meV_per_atom": {"50 K": 24, "100 K": 19, "200 K": -5, "298 K": -39, "600 K": -190, "1000 K": -449}, "vibrational_entropy_J_per_K_mol_atoms": {"50 K": 4.7, "100 K": 14.6, "200 K": 29.2, "298 K": 38.6, "600 K": 55.7, "1000 K": 68.4}, "isochoric_heat_capacity_J_per_K_mol_atoms": {"50 K": 9.5, "100 K": 18.4, "200 K": 23.0, "298 K": 24.0, "600 K": 24.7, "1000 K": 24.9}, "isochoric_specific_heat_at_298_K_J_per_g_K": 0.169, "mean_on_site_force_constant_N_per_m": {"Th": 144, "As": 113}, "rms_displacement_along_one_axis_at_298_K_Å": {"Th": 0.071, "As": 0.076}, "rms_displacement_along_one_axis_at_0_K_Å": {"Th": 0.029, "As": 0.04}}, "structure": {"cell": {"a": 8.872}, "sites": [["Th", "12a", 0.375, 0, 0.25], ["As", "16c", 0.0782, 0.0782, 0.0782]], "relaxed_in": "r²SCAN+rVV10", "starting_structure": "a calculated one from the Materials Project"}, "ground_state": {"method": "r²SCAN+rVV10", "program": "dft", "energy_above_hull_meV_per_atom": 0, "magnetic_order": "none"}, "notes_on_the_results": {"notes": ["The zone's boundary is listed only where a wave doubles the cell. The softest mode there has 79% of its kinetic energy on Th and 21% on As, and moves the atoms mostly across the wavevector. Th moves furthest.", "The remaining notes are on the crystal's structure and ground state.", "At its size, the gap in r²SCAN+rVV10 is typically 20 to 40% too narrow, by our tests, and can be under half the real one."]}, "run_times": {"this_property": ["r²SCAN+rVV10 single point (14 atoms, 6×6×6 k-mesh): 29 s on 4 vCPUs (AMD EPYC).", "r²SCAN+rVV10 single point, 17 runs: from 42 s (14 atoms, 6×6×6 k-mesh) to 1.8 min (28 atoms, 108 k-points) on 16 vCPUs (AMD EPYC), summing to 23 min.", "r²SCAN DFPT permittivity and Born charges with their ground state (14 atoms, 5×5×5 k-mesh, further k-points of its own for the field's response): 34 s on 16 vCPUs (AMD EPYC).", "phonopy, phonon spectrum and thermal properties from given force constants (14 atoms): 3 s on 4 vCPUs (AMD EPYC).", "phonopy, phonon density of states from given force constants (14 atoms): 2 s on 4 vCPUs (AMD EPYC).", "phonopy, phonon dispersion from given force constants (14 atoms): 2 s on 4 vCPUs (AMD EPYC).", "Together these used 6.2 vCPU-hours."]}}